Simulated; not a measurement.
{"formula": "Cs5NbO4F2", "space_group": "Amm2", "property": "Bader charges", "method": {"name": "r²SCAN+rVV10, with Bader's analysis of the density", "program": "our DFT code", "known_error": "In our tests on over 100 crystals, our DFT code's and VASP's mean charges of an element differed by 0.01 e in the median, and by about 0.3 e at most, in perchlorates, where our DFT code's match a calculation with all the electrons."}, "notes": ["A Bader charge is not an oxidation state: in a salt it's usually smaller, and in an alloy it also counts how the atoms share the space.", "Our own script averages the atoms' charges, and gives any maximum of the density on a bond between two like atoms of a non-metal or metalloid to those atoms.", "The remaining notes are on the crystal's structure and ground state.", "In a wide-gap oxide of Ti, V, Nb, Ta, Mo or W, the gap in r²SCAN+rVV10 is typically 0 to 15% below the measured edge of absorption, by our tests."], "structure": {"cell": {"a": 8.409, "b": 10.619, "c": 6.891}, "sites": [["Cs", "2a", 0, 0, 0], ["Cs", "8f", 0.2634, 0.1797, 0.4923], ["Nb", "2b", 0.5, 0, -0.0041], ["O", "4c", 0.3202, 0, 0.1522], ["O", "4e", 0.5, 0.1419, 0.8379], ["F", "4d", 0, 0.2266, 0.7517]], "relaxed_in": "r²SCAN+rVV10", "starting_structure": "a calculated one from the Alexandria database"}, "values": {"mean_charges_e": {"Cs": 0.86, "Nb": 2.6, "O": -1.28, "F": -0.88}, "mean_basin_volumes_Å3": {"Cs": 35.3, "Nb": 12.4, "O": 19.7, "F": 17.7}}, "ground_state": {"method": "r²SCAN+rVV10", "program": "our DFT code", "energy_above_hull_meV_per_atom": 28, "magnetic_order": "none"}, "run_times": {"this_property": ["Our DFT code, r²SCAN+rVV10 single point with Bader charges (12 atoms, 144 k-points): 59 s on 4 vCPUs (Intel Xeon)."]}}